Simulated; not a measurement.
{"formula": "N3H", "space_group": "Cc", "property": "refractive index and optical absorption", "method": {"name": "r²SCAN+rVV10 by independent particles, moved to HSE06's gap, without excitons, local fields, phonons or spin–orbit coupling", "program": "dft", "known_error": "In our tests on three crystals of molecules or rare-gas atoms the refractive index was 6 to 9% too high, partly because their relaxed cells are denser than the measured ones."}, "notes": ["Local fields, which are strong in a molecule or a molecular ion, would lower the index most along its bonds, and can halve the birefringence.", "The onsets rest on HSE06's gap, which is too narrow in such crystals, and leave out excitons, which lower a real edge and so take back much of that error, or reverse it. In our two tests, that gap lay 0.3 and 0.4 eV above the measured edge of absorption.", "Coordinates of k are in the reciprocal axes of the conventional cell.", "The remaining notes are on the crystal's structure and ground state.", "In a crystal of molecules, the gap in r²SCAN+rVV10 was typically 35 to 45% narrower than by G₀W₀ in our tests."], "values": {"refractive_index_at_long_wavelengths": 1.77, "electronic_permittivity": 3.13, "refractive_index_at_589_nm": 1.81, "refractive_index_at_589_nm_by_polarisation": {"perpendicular to the ab plane": 1.4, "along b": 1.98, "along a": 1.98}, "birefringence_at_long_wavelengths": 0.532, "birefringence_at_589_nm": 0.574, "abbe_number": 29, "onset_of_direct_absorption_at_1_per_μm_eV": 5.51, "onset_above_band_gap_eV": 0.08, "onset_of_direct_absorption_at_10_per_μm_eV": 6.45, "direct_absorption_at_589_nm_per_μm": 0, "efficiency_of_an_ideal_solar_cell_0.5_μm_thick_by_direct_absorption_percent": 0.0}, "structure": {"cell": {"a": 11.387, "b": 11.367, "c": 6.536, "beta": 120.19}, "sites": [["N", "4a", 0, 0.0134, 0], ["N", "4a", 0.0303, 0.0883, 0.4854], ["N", "4a", 0.0704, 0.1774, 0.4729], ["N", "4a", 0.071, 0.4669, 0.5034], ["N", "4a", 0.0842, 0.252, 0.9726], ["N", "4a", 0.1594, 0.425, 0.4977], ["N", "4a", 0.1907, 0.2859, 0.9901], ["N", "4a", 0.2593, 0.3918, 0.4904], ["N", "4a", 0.2779, 0.0369, 0.9845], ["N", "4a", 0.2843, 0.3287, 1.0048], ["N", "4a", 0.3198, 0.0537, 0.4876], ["N", "4a", 0.3537, 0.156, 0.492], ["H", "4a", 0.0785, 0.1613, 0.9812], ["H", "4a", 0.2689, 0.3009, 0.4965], ["H", "4a", 0.4421, 0.165, 0.4843], ["H", "4a", 0.4072, 0.4799, 0.4922]], "relaxed_in": "r²SCAN+rVV10", "starting_structure": "a measured one from the Crystallography Open Database"}, "ground_state": {"method": "r²SCAN+rVV10", "program": "dft", "energy_above_hull_meV_per_atom": 549, "magnetic_order": "none"}, "notes_on_the_results": {"notes": ["Every transition is moved up by 1.07 eV, which makes the least direct gap 5.46 eV, as in HSE06. The band gap in HSE06 is 5.43 eV, and without phonons nothing is absorbed between the two.", "The transition across r²SCAN+rVV10's least direct gap, at the zone-boundary point k = (0, 1, 0), is weak: its Kane energy 2|p|²/m is 0.02 eV, as a mean over polarisations. That is summed over the 2 transitions within about 0.03 eV of the lowest. The first transition at that point whose mean Kane energy is 1 eV or more lies 1.44 eV higher.", "The polarisations' onsets lie close together: their spread, from where one reaches 1 per μm to where all do, is 0.07 eV.", "Up to 12 eV, the mean ε₂, smoothed by 0.1 eV, has peaks of 18 at 7.0 eV and 0.82 at 10.9 eV.", "The remaining notes are on the crystal's structure and ground state.", "Its volume ends 8% smaller than in the measured structure from which it began. The calculation leaves out thermal and zero-point expansion."]}, "run_times": {"this_property": ["HSE06 single point with band energies (32 atoms, 18 k-points, bands at 5 k-points): 24 s on 16 vCPUs (AMD EPYC).", "r²SCAN+rVV10 single point with independent-particle optics (32 atoms, 45 k-points, 149 bands, k·p interpolation between the k-points): 25 s on 16 vCPUs (AMD EPYC).", "r²SCAN+rVV10 single point with independent-particle optics (32 atoms, 45 k-points, 1 k-point for the optics, 51 empty bands): 26 s on 16 vCPUs (AMD EPYC).", "Together these used 20 vCPU-minutes."]}}